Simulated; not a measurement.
{"formula": "LaPt2Al", "space_group": "Pnma", "property": "relaxed structure and formation energy", "method": {"name": "r²SCAN", "program": "our DFT code", "known_error": "On alloys and other crystals with few anions or none in our tests, it missed measured formation enthalpies by 0.05 eV per atom and volumes by 1.5% on average. Its competing phases and elements may have used any of our builds. Put on one zero, their energies agreed within 0.13 meV per atom in nine of ten, but about one magnetic run in fifty ended in another state."}, "notes": ["A learned potential took the relaxation's first steps, and DFT finished it. No distortion of lower symmetry was looked for, except any that an order of spins or orbitals brings, so the crystal may be unstable against one.", "The values with spin–orbit coupling rest on a further run, with no atom moved. All the others leave it out. In our tests on six compounds, our DFT code and VASP differed by 0.01 eV per atom on average in the coupling's effect on the formation energy.", "The hull is built from a list of measured and predicted phases of these elements, in the same method. Most of those were relaxed by a learned potential and then loosely by DFT, which in a few left the potential's cell as it was.", "In our tests the cohesive energies of 22 transition metals missed by 0.4 eV per atom on average, and a compound carries its elements' errors in proportion.", "The states at the Fermi level are averaged over about 0.1 eV.", "A label such as Pt1 counts that element's sites, in the structure's order.", "The formation energy is relative to double hcp La, fcc Pt and fcc Al.", "Our list of phases has no other structure of this formula, so none was compared."], "structure": {"cell": {"a": 7.343, "b": 4.252, "c": 10.651}, "sites": [["La", "4c", 0.1541, 0.25, 0.141], ["Pt", "4c", 0.1359, 0.25, 0.8044], ["Pt", "4c", 0.213, 0.25, 0.4378], ["Al", "4c", 0.4686, 0.25, 0.8991]], "relaxed_in": "r²SCAN", "before_relaxation": {"source": "a calculated one from the Open Quantum Materials Database", "space_group": "Pnma", "cell": {"a": 7.344, "b": 4.272, "c": 10.699}, "sites": [["La", "4c", 0.1577, 0.25, 0.1417], ["Pt", "4c", 0.1314, 0.25, 0.8054], ["Pt", "4c", 0.2158, 0.25, 0.4393], ["Al", "4c", 0.467, 0.25, 0.8992]]}}, "values": {"formation_energy_eV_per_atom": -1.23, "energy_above_hull_meV_per_atom": 0, "cohesive_energy_eV_per_atom": 5.95, "band_gap_eV": 0.0, "states_at_fermi_level_per_eV_per_atom": 0.57, "unenhanced_sommerfeld_coefficient_mJ_per_K2_per_mol_of_atoms": 1.34, "density_g_per_cm3": 11.11, "volume_Å3_per_atom": 20.79, "magnetic_order": "none", "formation_energy_with_spin_orbit_eV_per_atom": -1.195, "band_gap_with_spin_orbit_eV": 0.0, "states_at_fermi_level_with_spin_orbit_per_eV_per_atom": 0.57, "dimensions_of_bonding": 3, "is_polar": false, "nearest_neighbours_Å": {"Pt–Al": 2.49, "La–Pt": 3.06}, "neighbours": {"La": "9 Pt at 3.06 to 3.59 Å and 5 Al (1 at 3.46, 2 at 3.52 and 2 at 3.59 Å)", "Pt1": "2 Al at 2.49 and 2.64 Å, 2 Pt at 2.79 Å and 5 La (2 at 3.06, 2 at 3.15 and 1 at 3.59 Å)", "Pt2": "3 Al (1 at 2.50 and 2 at 2.54 Å), 2 Pt at 2.79 Å and 4 La (3 at 3.19 and 1 at 3.35 Å)", "Al": "5 Pt at 2.49 to 2.64 Å, 2 Al at 3.06 Å and 5 La (1 at 3.46, 2 at 3.52 and 2 at 3.59 Å)"}, "lowest_mixture_of_other_formulas": [{"formula": "LaPt3Al2", "space_group": "P6/mmm", "share_of_atoms": 0.75, "formation_energy_eV_per_atom": -1.191, "structure_is_from": "the Materials Project"}, {"formula": "LaPt", "space_group": "Cmcm", "share_of_atoms": 0.25, "formation_energy_eV_per_atom": -1.273, "structure_is_from": "the Materials Project"}], "energy_above_that_mixture_meV_per_atom": -19}, "notes_on_the_results": {"notes": ["The relaxed crystal is itself among the listed phases, one from OQMD.", "No lower state came from starting with parallel spins."]}, "run_times": {"relaxation_and_ground_state": ["The learned potential PET-MAD, first guess at the structure, which DFT may not use (16 atoms): 16 s on 4 vCPUs (AMD EPYC).", "Our DFT code, r²SCAN single point, 2 runs (16 atoms): 21 s (96 k-points, light settings) and 22 s (36 k-points, spin-polarised) on 4 vCPUs (AMD EPYC).", "Our DFT code, r²SCAN single point, 3 runs (16 atoms): from 12 s to 14 s (both of those: 96 k-points, spin-polarised, light settings) on 16 vCPUs (AMD EPYC), summing to 40 s.", "Our DFT code, r²SCAN relaxation (16 atoms, 120 k-points, 6 steps): 18 s on 16 vCPUs (AMD EPYC).", "Our DFT code, r²SCAN single point with band energies (16 atoms, 144 k-points, bands at 150 k-points): 19 s on 16 vCPUs (AMD EPYC).", "Our DFT code, r²SCAN single point with density of states (16 atoms, 72 k-points, 576-point k-mesh for the density of states): 16 s on 16 vCPUs (AMD EPYC).", "Our DFT code, r²SCAN+SOC single point with density of states (16 atoms, 72 k-points, 576-point k-mesh for the density of states): 67 s on 16 vCPUs (AMD EPYC).", "Together these used 47 vCPU-minutes."]}}